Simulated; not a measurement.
{"property": "how strain changes a point defect's energies", "host": "hcp Ru", "formula": "Ru", "defect": "Nb on a site of Ru", "symbol": "Nb_Ru", "method": "Plane-wave PAW DFT, in a supercell of 96 sites with 6×6×6 k-points, Methfessel–Paxton smearing of 0.2 eV and the defect's own symmetry, at 0 K and without vibrations, dispersion or spin–orbit coupling. It started on that site and was rattled and relaxed, and no other site was searched. PBEsol relaxed the atoms to 0.005 eV/Å without strain, and to 0.01 at each strain of the series. r²SCAN and RPBE each moved the atoms again, without strain. Each method has its own lattice and elastic constants, and its cutoff's middle is 390 eV in PBEsol, 450 eV in r²SCAN and 390 eV in RPBE. Each relaxed cell was searched for lower electronic states of that symmetry. A strained one starts from the unstrained structure and magnetic order, so another form may come lower under strain. Dipoles come from the stress less the perfect supercell's, averaged over the defect's own symmetry.", "known_error": "On about 4×4×4 k-points the main method (PBEsol, or RPBE in Fe, Co and Ni) missed 63 measured volumes of solutes and vacancies in elemental metals by just over 25% of their mean size on average, with every clear sign right, which narrowly fails a mark that was set beforehand. It was worst in iron and for both vacancies that were checked, whose contractions came out about twice the measured ones. No compound was checked. The series' departures from straight lines depend on the k-mesh, and are unsure.", "definitions": "Strain and stress are positive in tension. The conventional cell's a lies along x and its b in the plane of x and y, and tensors are listed as xx, yy, zz, yz, xz and xy. The elastic dipole is minus the formation energy's slope in the strain, with the atoms' chemical potentials fixed. The relaxation volume is that energy's slope in the pressure, where 1 Å³ is 6.24 meV/GPa. It's the crystal's change of volume at a fixed number of sites. An atom's listed neighbours are only its nearest, and may leave out bonds that are over about a tenth longer. Under biaxial strain the crystal is a film on the named plane with a free face, and under uniaxial stress a bar along the named direction with free sides, both by linear elasticity.", "notes": ["In this host the slopes under biaxial strain or uniaxial stress may depend on the k-mesh. In three of eight repeats on a finer k-mesh in non-cubic metals, a single defect's slope under biaxial strain or uniaxial stress moved by 12 to 17%, while its volume held."], "host_crystal": {"space_group": "P6_3/mmc", "a_b_c_Å": {"PBEsol": [2.691, 2.691, 4.247], "r²SCAN": [2.704, 2.704, 4.262], "RPBE": [2.734, 2.734, 4.312]}, "volume_per_atom_Å3": {"PBEsol": 13.32, "r²SCAN": 13.49, "RPBE": 13.96}, "bulk_modulus_GPa": {"PBEsol": 347, "r²SCAN": 338, "RPBE": 296}, "elastic_constants_in_PBEsol_GPa": {"C11": 630, "C12": 203, "C13": 189, "C33": 711, "C44": 209, "C66": 214}}, "structure_in_PBEsol": {"point_group_within_0.04_Å": "-6m2", "in_words": "One Nb has 12 Ru at 2.66 to 2.72 Å, and lies on a site of Ru, which in the perfect crystal has 12 neighbours at a mean 2.66 Å.", "nearest_atoms_Å": ["Nb 0.00 0.00 0.00", "Ru 1.36 -0.79 2.15", "Ru 1.36 -0.79 -2.15", "Ru 0.00 1.57 2.15", "Ru -1.36 -0.79 2.15", "Ru 0.00 1.57 -2.15", "Ru -1.36 -0.79 -2.15", "Ru -1.37 2.35 0.00", "Ru -2.72 0.01 0.00", "Ru 1.35 -2.36 0.00", "Ru 2.72 0.01 0.00", "Ru -1.35 -2.36 0.00", "Ru 1.37 2.35 0.00"]}, "Bader_charges_and_volumes_in_PBEsol": "Nb +1.18 e and 11.7 Å³", "elastic_dipole_eV": {"PBEsol": [7.6, 7.6, 9.7, 0.0, 0.0, 0.0], "r²SCAN": [7.9, 7.9, 10.1, 0.0, 0.0, 0.0], "RPBE": [6.9, 6.9, 8.7, 0.0, 0.0, 0.0]}, "relaxation_volume_Å3": {"PBEsol": 3.8, "r²SCAN": 4.0, "RPBE": 4.0}, "slopes_of_the_formation_energy": {"meV_per_%_of_biaxial_strain": {"(0 0 1)": {"PBEsol": -101, "r²SCAN": -104, "RPBE": -93}}, "meV_per_%_of_strain_under_uniaxial_stress": {"[1 0 0]": {"PBEsol": -37, "r²SCAN": -38, "RPBE": -35}}}, "agreement_of_the_methods": "Each of the defect's volumes and slopes has 3 methods. Of the 3 that aren't close to zero, they agree on every sign, and their range is a median 9% of the largest size.", "series_in_PBEsol": {"hydrostatic_pressure": {"volume_change_%": [-1.5, 0.0, 1.5], "pressure_GPa": [5.41, 0.0, -5.01], "defect": {"change_in_formation_energy_meV": [125, 0, -122], "mean_distance_from_Nb_to_its_12_nearest_Ru_Å": [2.679, 2.693, 2.708]}}, "biaxial_strain_on_(0 0 1)": {"strain_%": [-2.0, -1.0, 0.0, 1.0, 2.0], "stress_GPa": [-16.55, -7.79, 0.0, 6.87, 12.88], "volume_change_per_unit_strain": 1.47, "defect": {"change_in_formation_energy_meV": [213, 103, 0, -100, -201], "mean_distance_from_Nb_to_its_12_nearest_Ru_Å": [2.665, 2.679, 2.693, 2.708, 2.722]}}, "uniaxial_stress_along_[1 0 0]": {"strain_%": [-1.0, 0.0, 1.0], "stress_GPa": [-5.65, 0.0, 5.15], "volume_change_per_unit_strain": 0.54, "defect": {"change_in_formation_energy_meV": [37, 0, -38], "mean_distance_from_Nb_to_its_12_nearest_Ru_Å": [2.688, 2.693, 2.699]}}}, "run_times": ["PBEsol relaxation, in the DFT code (96 atoms): 36 s on 32 vCPUs (AMD EPYC).", "PBEsol relaxation and search for lower states of the perfect supercell, in the DFT code (96 atoms): 78 s on 32 vCPUs (AMD EPYC).", "PBEsol relaxation and search for lower states, in the DFT code (96 atoms): 410 s on 32 vCPUs (AMD EPYC).", "PBEsol relaxations and searches for lower states under strain of the perfect supercell, in the DFT code, 3 runs (96 atoms): 152 to 347 s each on 32 vCPUs (AMD EPYC).", "PBEsol relaxations and searches for lower states under strain, in the DFT code, 3 runs (96 atoms): 801 to 1,648 s each on 32 vCPUs (AMD EPYC, Intel Xeon).", "r²SCAN relaxation and search for lower states of the perfect supercell, in the DFT code (96 atoms): 107 s on 32 vCPUs (AMD EPYC).", "r²SCAN relaxation and search for lower states, in the DFT code (96 atoms): 498 s on 32 vCPUs (AMD EPYC).", "RPBE relaxation and search for lower states of the perfect supercell, in the DFT code (96 atoms): 71 s on 32 vCPUs (AMD EPYC).", "RPBE relaxation and search for lower states, in the DFT code (96 atoms): 364 s on 32 vCPUs (AMD EPYC)."]}